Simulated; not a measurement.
{"formula": "C15H10BrFO2S", "space_group": "P-1", "property": "refractive index and optical absorption", "method": {"name": "r²SCAN+rVV10 by independent particles, moved to HSE06's gap, without excitons, local fields, phonons or spin–orbit coupling", "program": "dft", "known_error": "In our tests on three crystals of molecules or rare-gas atoms the refractive index was 6 to 9% too high, partly because their relaxed cells are denser than the measured ones."}, "notes": ["Local fields, which are strong in a molecule or a molecular ion, would lower the index most along its bonds, and can halve the birefringence, though they hardly changed a carbonate's.", "The onsets rest on HSE06's gap, which is too narrow in such crystals, and leave out excitons, which lower a real edge and so take back much of that error, or reverse it. In our two tests, that gap lay 0.3 and 0.4 eV above the measured edge of absorption.", "Coordinates of k are in the reciprocal axes of the conventional cell.", "The remaining notes are on the crystal's structure and ground state.", "In a crystal of molecules, the gap in r²SCAN+rVV10 was typically 35 to 45% narrower than by G₀W₀ in our tests."], "values": {"refractive_index_at_long_wavelengths": 1.89, "electronic_permittivity": 3.57, "refractive_index_at_589_nm": 1.98, "refractive_index_at_589_nm_by_polarisation": {"at 25° from b": 1.63, "at 42° from a": 1.96, "at 26° from c": 2.29}, "birefringence_at_long_wavelengths": 0.532, "birefringence_at_589_nm": 0.663, "abbe_number": 12, "onset_of_direct_absorption_at_1_per_μm_eV": 3.51, "onset_above_band_gap_eV": 0.06, "onset_of_direct_absorption_at_10_per_μm_eV": 3.56, "direct_absorption_at_589_nm_per_μm": 0, "efficiency_of_an_ideal_solar_cell_0.5_μm_thick_by_direct_absorption_percent": 1.2}, "structure": {"cell": {"a": 7.866, "b": 8.063, "c": 10.806, "alpha": 92.9, "beta": 94.97, "gamma": 110.47}, "sites": [["C", "2i", 0.0114, 0.264, 0.4704], ["C", "2i", 0.025, 0.2488, 0.2419], ["C", "2i", 0.0387, 0.8376, 0.8763], ["C", "2i", 0.0578, 0.8239, 0.6534], ["C", "2i", 0.0617, 0.7321, 0.4189], ["C", "2i", 0.0853, 0.3768, 0.6714], ["C", "2i", 0.1036, 0.4293, 0.7985], ["C", "2i", 0.1857, 0.9983, 0.8931], ["C", "2i", 0.2011, 0.9874, 0.6743], ["C", "2i", 0.2387, 0.4335, 0.606], ["C", "2i", 0.267, 0.0757, 0.7909], ["C", "2i", 0.2761, 0.5358, 0.8523], ["C", "2i", 0.2999, 0.9861, 0.3012], ["C", "2i", 0.4106, 0.5413, 0.6591], ["C", "2i", 0.4278, 0.5927, 0.7855], ["H", "2i", -0.0117, 0.391, 0.8523], ["H", "2i", 0.0247, 0.2231, 0.0441], ["H", "2i", 0.1371, 0.3757, 0.2552], ["H", "2i", 0.1954, 0.9339, 0.2217], ["H", "2i", 0.2376, 0.0644, 0.9857], ["H", "2i", 0.2758, 0.0899, 0.3572], ["H", "2i", 0.3786, 0.2025, 0.7991], ["H", "2i", 0.4357, 0.0356, 0.2703], ["H", "2i", 0.4402, 0.326, 0.1668], ["H", "2i", 0.4727, 0.4201, 0.3934], ["O", "2i", 0.1941, 0.3648, 0.4847], ["O", "2i", 0.3173, 0.6675, 0.3068], ["S", "2i", 0.2963, 0.8064, 0.3954], ["Br", "2i", 0.3087, 0.6063, 0.026], ["F", "2i", 0.2761, 0.068, 0.5754]], "relaxed_in": "r²SCAN+rVV10", "starting_structure": "a measured one from the Crystallography Open Database"}, "ground_state": {"method": "r²SCAN+rVV10", "program": "dft", "energy_above_hull_meV_per_atom": 273, "magnetic_order": "none"}, "notes_on_the_results": {"notes": ["Every transition is moved up by 0.69 eV, which makes the least direct gap 3.51 eV, as in HSE06. The band gap in HSE06 is 3.45 eV, and without phonons nothing is absorbed between the two.", "The transition across r²SCAN+rVV10's least direct gap, at a point near k = (−0.15, 0.41, 0.14), is weak: its Kane energy 2|p|²/m is 0.57 eV, as a mean over polarisations. The first transition at that point whose mean Kane energy is 1 eV or more lies 2.34 eV higher. But absorption is strong just above that gap, so the transition across the least direct gap doesn't describe the edge.", "Some polarisation reaches 1 per μm at 3.51 eV, and at 3.68 eV all of them do, a spread of 0.17 eV. The first polarisation lies at 35° from c and the last at 16° from b, 88° apart.", "Up to 11 eV, the mean ε₂, smoothed by 0.1 eV, has 5 peaks, of which the lowest in energy and the most prominent are 4.8 at 3.8 eV, 1.4 at 4.8 eV, 3.8 at 5.9 eV and 2.2 at 9.4 eV."]}, "run_times": {"this_property": ["HSE06 single point with band energies (60 atoms, 18 k-points, bands at 8 k-points): 55 s on 32 vCPUs (Intel Xeon).", "r²SCAN+rVV10 single point with independent-particle optics (60 atoms, 36 k-points, 252 bands, k·p interpolation between the k-points): 33 s on 16 vCPUs (AMD EPYC).", "r²SCAN+rVV10 single point with independent-particle optics (60 atoms, 36 k-points, 1 k-point for the optics, 86 empty bands): 41 s on 16 vCPUs (AMD EPYC).", "Together these used 49 vCPU-minutes."]}}